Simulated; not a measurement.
{"formula": "Y2BiRuO8", "space_group": "Cmmm", "property": "magnetic ground state among collinear orders", "method": {"name": "r²SCAN", "program": "dft", "known_error": "On insulators without a U in our tests, it told rightly whether a magnet has a net moment or is an antiferromagnet in 124 of 135, missed measured ordered moments by 0.4 μB on average, and gave an order to 9 of 22 that really have none. Its competing phases and elements may have used one too. Put on one zero, their energies agreed within 0.13 meV per atom in nine of ten, but about one magnetic run in fifty ended in another state."}, "notes": ["The moments are spins alone, and a site's is that within a sphere whose radius is about 0.4 of its atom's shortest bond. That holds only a third to three quarters of a 4d or 5d ion's spin.", "A label such as O2 counts that element's sites, in the structure's order.", "The values with spin–orbit coupling rest on a further run, with no atom moved and the spins started along c. All the others leave it out.", "The magnetic orders were compared without spin–orbit coupling, which is strong on Ru, and can change which is lowest."], "caution": "Some of these results are doubtful; see the notes after them.", "structure": {"cell": {"a": 6.935, "b": 7.102, "c": 6.648}, "sites": [["Y", "4k", 0, 0, 0.2534], ["Bi", "2b", 0.5, 0, 0], ["Ru", "2c", 0.5, 0, 0.5], ["O", "4g", 0.1983, 0, 0], ["O", "4h", 0.2318, 0, 0.5], ["O", "8n", 0, 0.3193, 0.2714]], "relaxed_in": "r²SCAN", "starting_structure": "a calculated one from the Alexandria database"}, "values": {"magnetic_order": "antiferromagnetic", "kind_of_order_is_decided_in_this_method": true, "net_moment_μB_per_formula_unit": 0.0, "site_moments_μB": {"Ru": [0.57, -0.57], "O2": [0.05, -0.05]}, "with_spin_orbit": {"sizes_of_spin_moments_μB": {"Ru": 0.56}}, "without_it_on_the_same_k_points": {"sizes_of_spin_moments_μB": {"Ru": 0.57}}, "list_of_orders": [{"order": "the ground state's order (spins opposed in all of the Ru–Ru pairs at 4.96 Å and all at 6.65 Å)", "energy_meV_per_magnetic_atom": -5.1}, {"order": "spins opposed in half of the Ru–Ru pairs at 4.96 Å and all at 6.65 Å", "energy_meV_per_magnetic_atom": -3.3}, {"order": "spins opposed in all of the Ru–Ru pairs at 4.96 Å and none at 6.65 Å", "energy_meV_per_magnetic_atom": -2.8}, {"order": "spins opposed in half of the Ru–Ru pairs at 4.96 Å and none at 6.65 Å", "energy_meV_per_magnetic_atom": -1.3}, {"order": "parallel spins", "energy_meV_per_magnetic_atom": 0}]}, "ground_state": {"method": "r²SCAN", "program": "dft", "energy_above_hull_meV_per_atom": 96}, "notes_on_the_results": {"notes": ["By their coarse meshes of k-points, the list's energies can be several meV off.", "Spins are opposed in all of the Ru–Ru pairs at 4.96 Å and in all at 6.65 Å.", "This is the lowest state found from seven collinear starts. The list's distances and energies, per Ru, are from rougher runs with fewer k-points, on the structure relaxed from parallel spins. With the full k-points, and relaxed only where that promised a gain, this state lies 5.2 meV per Ru below parallel spins. Relaxing this order promised next to no gain, so its structure is the one to which the parallel start relaxed. The list leaves out further states, from −1.2 up.", "Without a U, the gap in r²SCAN of a compound with moments on an open d shell can be several times too narrow."]}}